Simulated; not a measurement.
{"film": "amorphous In–Ga–Zn oxide (In:Ga:Zn = 10:1:1)", "defect": "one added H", "method": "Plane-wave PAW DFT in VASP 6.6.1, with the potentials In_d, Ga_d_GW, Zn, O and H, at 450 eV, in a periodic amorphous cell of about 72 metal atoms, made self-consistent at the one k-point (¼, ¼, ¼). Each run begins with a rough one in PBEsol, which in a charged cell gives a BRMIX warning, as it starts from neutral atoms. Every run is a single point at a structure that r²SCAN relaxed in our DFT code, in a cell that a learned potential had quenched. A defect's structure is a minimum from a search about one site. It needn't be the lowest there, nor its charge the stable one. The cell has one defect for about 100 O, and a uniform background cancels any charge. Its O are matched to the perfect film's by the least movement, which also names any vacant site, and a distance from the defect is from the nearest of that site and its H. r²SCAN and LAK are meta-GGAs, and HSE06 is a screened hybrid. A quadrupole coupling, as NMR sees it, is C_Q = eQV_zz/h, where V_zz is the largest principal value in size of the electric field gradient at the nucleus, with the atoms at rest and no spin. η is that tensor's asymmetry, from 0 to 1, and near 1 the sign of C_Q means little. Q is 2.85783 for ²H, −25.58 for ¹⁷O, 772 for ¹¹⁵In, 107 for ⁷¹Ga and 122 for ⁶⁷Zn, in mb (Pyykkö, Mol. Phys. 116, 1328, 2018), the last good to 8%. The cores are frozen, so their polarisation is left out. The atoms described are any H, any hydroxyl's O, the nearest metal to any H on metal and, where electrons are trapped, the nearby metal or pair of metals whose spheres gain most s electrons in r²SCAN. Beside an H, those must also match the metals that hold the electrons in our DFT code. If that leaves no O or no metal, the most changed one is added, which is that within 4 Å whose 1s level the defect moves most, up or down. In, Ga and Zn count as bonded to O within 2.65, 2.35 and 2.5 Å, and to H within 2.45, 2.2 and 2.25, and H to O within 1.3.", "film's_making": "The film is modelled by 7 cubic, periodic and stoichiometric cells of 177 atoms, with no surface and no hydrogen of their own. A learned potential cooled each from a melt, at 30 K/ps from 1,900 to 700 K, at no pressure. Most compositions were cooled more slowly, but those like this one then tend to crystallise. 1 more of this film's cells was dropped for beginning to crystallise. r²SCAN relaxed the cells to zero pressure, though a cube keeps a shear stress of about 1 GPa, and aged them: it put a vacancy (neutral, and +2) or a proton at each O, or a hydride beside each metal atom, relaxed, undid that and relaxed again, and kept any form that was over 0.04 eV lower with no O–O or metal–metal bond. A wider search can still find lower ones. A sputtered or ALD film isn't made so, and its structure may differ.", "known_errors": "Against PySCF's r²SCAN with all electrons in 11 small molecules, the gradients at In, Ga and Zn were on average 10 to 12% too small with the usual potentials, and 2 to 4% with semicore ones, which free the next s and p shells. With either they were about 4% too small at O, and 3% too large at H. In four cells of amorphous InGaZnO₄, semicore potentials raised In's by 10%, Ga's by 9% and Zn's by 4%. No value here is corrected for that. In five defects' cells with the usual potentials, a cutoff of 600 eV or four k-points moved an element's in r²SCAN by under 1% on average. No larger cell was tried, and no second code has repeated a film.", "lab_check": "Against seven measured couplings of Zn, Ga and O in crystalline oxides and hydroxides, r²SCAN's median miss was 20%, which misses our bar of 15%, LAK's 20% and HSE06's 18%. r²SCAN's were 20 to 26% too small at three Ga, 43% at the one Zn, and up to 17% too large at three O. With semicore potentials, which we tried afterwards, its median miss was 18%. We found none at In or H, or in a film.", "series": "Quadrupole couplings: added H atoms in amorphous In–Ga–Zn oxide (In:Ga:Zn = 10:1:1)", "cell": {"name": "cell 7, site 121", "atoms_with_no_defect": "In60 Ga6 Zn6 O105", "side_Å": 13.43, "film's_density_g/cm³": 6.57}, "charge": "−1", "hydrogen_is": "a hydroxyl", "atoms_within_4_Å_of_the_defect_or_described_below,_by_their_numbers_in_this_cell,_xyz_in_Å": "H 177: 0.00 0.00 0.00; O 147: 0.67 0.55 -0.44; O 102: -1.43 -0.73 1.23; Ga 61: -0.24 -0.46 2.67; Zn 71: 1.71 1.76 1.22; In 49: -0.13 2.21 -1.64; O 103: 0.42 1.25 2.53; O 121: -2.13 1.84 -0.85; O 143: 1.27 -1.45 2.23; In 41: -2.83 0.75 0.82; O 126: -1.14 -1.32 -2.55; In 27: 2.65 0.26 -1.70; In 25: 0.41 -2.54 -1.84; O 112: -0.59 -3.21 -0.03; In 45: -2.48 -2.44 0.39; O 157: 2.90 1.95 -0.38; O 131: -3.46 -0.79 -0.68; O 158: 1.44 1.39 -3.01; In 48: -2.73 0.37 -2.36; O 98: 2.21 -1.66 -2.60; O 141: 3.72 -0.86 -0.29; In 7: 0.84 -3.50 1.49; O 125: -2.41 2.28 2.15; O 83: -1.26 1.58 -3.41", "about_this_form": ["In r²SCAN this form's highest filled level lies over the conduction edge or within 0.3 eV of it, so in a larger cell the band may take its electrons.", "Its H is bonded as at charge +1, and metals nearby trap the two further electrons. Except in Ga-rich films with no In, such forms nearly always lie over their site's form at +1 in HSE06, even with the Fermi level at the conduction edge.", "The film doesn't go back once this defect is undone, so its changes include a lasting rearrangement."], "nuclei": [{"nucleus": "²H of atom 177", "is": "a hydroxyl's H", "neighbours_(and_how_many_O_each_metal_has)": "nearest O at 0.976 and 2.02 Å; its O has In at 2.20 Å (4 O), Zn at 2.30 Å (5 O), In at 2.37 Å (6 O)", "C_Q_MHz": {"r²SCAN": 0.265, "LAK": 0.265, "HSE06": 0.266}, "η": {"r²SCAN": 0.02, "LAK": 0.02, "HSE06": 0.02}}, {"nucleus": "¹⁷O of atom 147", "is": "a hydroxyl's O", "neighbours_(and_how_many_O_each_metal_has)": "In at 2.20 Å (4 O), Zn at 2.30 Å (5 O), In at 2.37 Å (6 O); H at 0.976 Å", "from_the_defect_Å": 0.98, "in_the_perfect_film": "In at 2.04 Å (5 O), In at 2.07 Å (5 O), In at 2.23 Å (6 O)", "moved_from_there_Å": 1.04, "in_the_perfect_film_in_r²SCAN": {"C_Q_MHz": 5.72, "η": 0.55}, "C_Q_MHz": {"r²SCAN": -5.83, "LAK": -6.02, "HSE06": -5.94}, "η": {"r²SCAN": 0.45, "LAK": 0.42, "HSE06": 0.46}}, {"nucleus": "¹¹⁵In of atom 49", "is": "a metal with a share of the trapped electrons", "neighbours": "O at 2.19, 2.19, 2.20 and 2.24 Å; nearest metal In at 3.01 Å", "from_the_defect_Å": 2.76, "in_the_perfect_film": "O at 2.04, 2.05, 2.07, 2.28 and 2.55 Å; nearest metal In at 3.14 Å", "moved_from_there_Å": 0.88, "s_electrons_gained_in_r²SCAN": 0.12, "in_the_perfect_film_in_r²SCAN": {"C_Q_MHz": 304, "η": 0.51}, "C_Q_MHz": {"r²SCAN": -173, "LAK": -192, "HSE06": -189}, "η": {"r²SCAN": 0.53, "LAK": 0.5, "HSE06": 0.51}}], "other_atoms_within_4_Å": {"columns": "the atom (and its neighbours), its distance from the defect in Å, C_Q in MHz in the perfect film in r²SCAN, the same here in r²SCAN, LAK and HSE06, and η here in r²SCAN", "rows": ["O 102 (In2Ga) 2.02 5.01 3.95 3.63 4.19 0.61", "Ga 61 (4 O) 2.72 -10.7 -11.9 -11.9 -12.3 0.83", "Zn 71 (5 O, was 4 O) 2.74 30.3 -30.2 -30.6 -31.3 0.77", "O 103 (InGaZn, was In2GaZn) 2.86 -1.62 4.68 4.33 4.90 0.32", "O 121 (In4) 2.94 -3.19 1.74 1.67 1.76 0.78", "O 143 (In2Ga) 2.94 5.13 5.16 4.89 5.34 0.39", "In 41 (5 O, was 6 O) 3.04 -235 182 180 195 0.99", "O 126 (In2Ga, was In3Ga) 3.09 3.40 5.44 5.05 5.72 0.43", "In 27 (6 O, was 5 O) 3.16 -141 222 222 233 0.59", "In 25 (5 O, was 6 O) 3.16 -131 209 207 221 0.38", "O 112 (In4) 3.27 2.18 2.53 2.35 2.67 0.52", "In 45 (6 O) 3.50 211 -211 -209 -222 0.44", "O 157 (In3Zn) 3.51 1.27 -1.51 -1.41 -1.53 0.81", "O 131 (In4) 3.62 1.41 2.34 2.12 2.53 0.43", "O 158 (In3Zn, was In3) 3.62 5.58 1.58 1.40 1.77 0.43", "In 48 (6 O) 3.63 139 134 133 139 0.95", "O 98 (In4) 3.79 -2.42 -2.37 -2.24 -2.49 0.40", "O 141 (In3) 3.83 5.07 -4.80 -4.41 5.11 0.98", "In 7 (6 O) 3.89 -315 -247 -246 -258 0.48", "O 125 (In3) 3.95 5.20 4.67 4.21 4.99 0.53", "O 83 (In3Zn) 3.96 2.41 -1.33 -1.26 -1.44 0.75"]}, "run_times": ["r²SCAN ground state, with core levels and field gradients, in VASP, 2 runs (177 to 178 atoms): 613 to 959 s each on 16 vCPUs (AMD EPYC).", "LAK ground state, with core levels and field gradients, in VASP (178 atoms): 846 s on 16 vCPUs (AMD EPYC).", "HSE06 ground state, with core levels and field gradients, in VASP (178 atoms): 2,761 s on 16 vCPUs (AMD EPYC)."]}